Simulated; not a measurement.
{"formula": "AgGaS2", "space_group": "Pna2_1", "property": "large polarons", "method": {"name": "r²SCAN, by Fröhlich's model and Feynman's solution of it, from the band masses, the Born charges and the vibrations at Γ", "program": "dft", "known_error": "In our tests on six simple semiconductors and halides, the electrons' coupling lay within 20% of the value that follows from measurements in five (listed by Devreese, arXiv:cond-mat/0004497) and was half of it in CuCl (whose measured phonon we took from memory), and holes, edges of d or f bands and compounds of Pb, Bi or Po weren't tested."}, "notes": ["Masses are in electron masses, at the polar phonons' energy from each band edge, and α is the Fröhlich coupling. The model leaves out short-range forces, which can trap a carrier whatever its α.", "The remaining notes are on the crystal's structure and ground state.", "r²SCAN puts Cu's and Ag's filled d levels too high, so such a compound's gap is typically 0.6 to 1.1 eV too narrow, and can close."], "values": {"electron_frohlich_coupling": 0.429, "electron_polaron_binding_meV": 16, "electron_polaron_mass_m_e": 0.2, "hole_frohlich_coupling": 0.998, "hole_polaron_binding_meV": 37, "hole_polaron_mass_m_e": 1.1, "mean_longitudinal_polar_phonon_meV": 37}, "structure": {"cell": {"a": 6.631, "b": 8.043, "c": 6.478}, "sites": [["Ag", "4a", 0.0856, 0.1263, 0], ["Ga", "4a", 0.0689, 0.6261, 0.008], ["S", "4a", 0.0589, 0.6083, 0.6545], ["S", "4a", 0.1001, 0.1404, 0.6097]], "relaxed_in": "r²SCAN", "starting_structure": "a guess, made by putting other elements into another crystal's structure, and relaxing or resizing it with learned potentials"}, "ground_state": {"method": "r²SCAN", "program": "dft", "energy_above_hull_meV_per_atom": 0, "magnetic_order": "none"}, "notes_on_the_results": {"notes": ["ε∞ is 6.13 and ε₀ is 8.89, and 1/ε∞ − 1/ε₀, as a mean over directions, is 0.0506. The longitudinal polar modes that screen most lie between 26 and 48 meV.", "Electrons, at Γ: the conductivity mass is 0.19, and α uses ⟨√m⟩² = 0.18. Summed over the polar modes, α is 0.43, and with a mean phonon of 37 meV the length √(ħ/2mω) is 23.8 Å. The polaron is bound by 15.8 meV, and its mass is 0.20.", "Holes, at Γ: the conductivity mass is 0.85, and α uses ⟨√m⟩² = 1.0. Summed over the polar modes, α is 1.00, and with a mean phonon of 37 meV the length √(ħ/2mω) is 10.1 Å. The polaron is bound by 37.1 meV, and its mass is 1.1. With the band's anisotropy, the coupling adds to the polaron's mass, to first order, as α = 1.48 would in a round band. By direction and band, the masses run from about 0.21 to 2.6 or more, so one mass stands for them only roughly.", "Each band within 0.12 eV of an edge is calculated out to 0.4 Å⁻¹ from it, and interpolated smoothly between the calculated directions. The conductivity mass is from the carriers' mean squared speed in those bands, by Boltzmann's weights. Their kT is set to two fifths of the phonons' energy, so that a parabolic band's current would be carried at that energy.", "For the coupling and the range of masses, a band is taken as a parabola in each direction, which understates α and the polaron's mass where it flattens further out. Where it doesn't reach the phonons' energy, the parabola is fitted where it comes nearest to that, and is rough. In the coupling, a split-off band counts by its Boltzmann factor at 300 K, or is left out if it's over 0.04 eV away and flat in some direction. A polaron's mass is the conductivity mass times the factor that Feynman's whole solution gives for the ellipsoid that best fits its band."]}, "run_times": {"this_property": ["r²SCAN DFPT Γ-point phonons, permittivity and Born charges with their ground state (16 atoms, 48 k-points, further k-points of its own for the field's response): 1.9 min on 16 vCPUs (AMD EPYC).", "r²SCAN single point with band energies (16 atoms, 36 k-points, bands at 56 k-points): 17 s on 16 vCPUs (AMD EPYC).", "r²SCAN single point with band energies (16 atoms, 36 k-points, bands at 5 k-points): 12 s on 4 vCPUs (AMD EPYC).", "Together these used 35 vCPU-minutes."]}}